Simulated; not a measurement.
{"formula": "Fe4Al13", "space_group": "C2/m", "property": "surface energy and work function", "of": {"face": "(0 0 1)", "terminations": ["Al, with Al at 0.18 Å and Fe2Al at 0.76 Å beneath it as cut", "2 Al, with 4 Al at 0.73 Å beneath it as cut"]}, "method": {"name": "r²SCAN on a slab", "program": "dft"}, "notes": ["Those differ slightly, which adds to the error of any difference between the runs, and can by itself fail a check.", "The cut breaks 32.6 Al–Al (2.51 to 3.05 Å) and 13.1 Fe–Al (2.44 to 2.61 Å) bonds per nm², for the two new faces together.", "The slab's two sides differ, so its energy and stress are their means, and any pair of numbers is in the order of the terminations.", "The slab is bare and stoichiometric. A learned potential (PET-OMat) chose its cut and starting positions, from which r²SCAN relaxed it, with its middle held.", "The remaining notes are on the crystal's structure and ground state.", "r²SCAN can give a metal moments that are too large, or that the real one lacks, and can choose the wrong order."], "caution": "Some of these results are doubtful; see the notes after them.", "structure": {"cell": {"a": 15.318, "b": 8, "c": 12.318, "beta": 107.78}, "sites": [["Fe", "4i", 0.0967, 0, 0.5144], ["Fe", "4i", 0.098, 0, 0.8764], ["Fe", "4i", 0.4091, 0, 0.512], ["Fe", "4i", 0.4153, 0, 0.118], ["Fe", "8j", 0.1805, 0.2942, 0.2233], ["Al", "2a", 0, 0, 0], ["Al", "4h", 0, 0.251, 0.5], ["Al", "4i", 0.0207, 0, 0.671], ["Al", "4i", 0.1743, 0, 0.2186], ["Al", "4i", 0.1945, 0, 0.7287], ["Al", "4i", 0.2599, 0, 0.5441], ["Al", "4i", 0.2629, 0, 0.9637], ["Al", "4i", 0.415, 0, 0.7135], ["Al", "4i", 0.4259, 0, 0.9202], ["Al", "4i", 0.4338, 0, 0.3265], ["Al", "8j", 0.0072, 0.2342, 0.1688], ["Al", "8j", 0.1318, 0.2134, 0.3907], ["Al", "8j", 0.1376, 0.2185, 0.0225], ["Al", "8j", 0.1779, 0.2794, 0.8352], ["Al", "8j", 0.1854, 0.2828, 0.6113]], "relaxed_in": "r²SCAN", "starting_structure": "a calculated one from the Materials Project", "slab": {"atoms": 102, "thickness_A": 23.5, "surface_cell": {"a": 8.0, "b": 8.64, "gamma": 117.6}}}, "values": {"mean_surface_energy_J_per_m2": null, "work_function_eV": null}, "ground_state": {"method": "r²SCAN", "program": "dft", "energy_above_hull_meV_per_atom": 0, "magnetic_order": "antiferromagnetic", "kind_of_order_is_decided_in_this_method": false}, "notes_on_the_results": {"notes": ["The slab, or the cell that it's set against, may not have kept the crystal's state of spins and orbitals. So its figures are unreliable, and none is given as a value.", "The remaining notes are on the crystal's structure and ground state.", "The magnetic order is undecided, since the lowest states are too close to rank with confidence."], "on_the_method": {"known_error": "None applies, since it gives no value."}}, "run_times": {"this_property": ["The learned potential PET-OMat, first guess at the structure, which DFT may not use (102 atoms): 10 s on 4 vCPUs (AMD EPYC).", "The learned potential PET-OMat, screening and relaxations of candidate slabs, 2 runs: 13 s (at most 96 atoms) and 1.8 min (at most 200 atoms, 1 face) on 16 vCPUs (AMD EPYC).", "r²SCAN relaxation in a fixed cell (102 atoms, 25 k-points, spin-polarised, cell with vacuum, 6 steps): 1.9 h on 16 vCPUs (AMD EPYC).", "r²SCAN single point (102 atoms, 49 k-points, spin-polarised, cell with vacuum): 2.6 h on 16 vCPUs (AMD EPYC).", "r²SCAN single point (102 atoms, 147 k-points, spin-polarised): 7.2 min on 16 vCPUs (Intel Xeon).", "Together these used 73 vCPU-hours."]}}